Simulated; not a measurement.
{"formula": "EuZnSbF", "space_group": "P4/nmm", "property": "lattice thermal conductivity", "of": {"temperature_K": 300}, "method": {"name": "the phonons' Boltzmann equation with three-phonon, four-phonon and isotope scattering but none by electrons or spins, and wave-like tunnelling between branches, on forces from r²SCAN", "program": "The DFT code, phono3py 4.13 and FourPhonon 1.3, with our own scripts for the force constants", "known_error": "In our test of r²SCAN near 300 K on 44 crystals that are bonded in three dimensions, it lay typically 13% above single crystals' measured values and 50% above polycrystals', and one in ten was off by a factor of 2. None of those was a metal or a magnet, or held hydrogen."}, "notes": ["The crystal is taken as perfectly ordered, and any mixing of its elements on one kind of site, as in a solid solution, would usually lower the conductivity, and greatly if their masses differ widely.", "The conductivity is a mean over directions, for the perfect lattice as it is at 0 K, whether or not that survives to this temperature.", "The force constants were fitted to the forces in 48 randomly displaced supercells, without the long-range forces of Born charges, which need a gap.", "In r²SCAN the crystal has no gap, or one of under 0.1 eV. Heat that electrons carry, which is most of a good metal's, is left out, and so is their scattering of phonons. In our test, InAs, InSb and black phosphorus, whose calculated gaps are under 0.1 eV, came within 13% of their measured conductivities. Cu, TiC and θ-TaN came within 15% of the lattice's part in published calculations that have that scattering, but W was 4 times as high. Al was about 2 to 3.5 times as high as published even without it. TiN, HfN, TaC and NbC, which were checked for their high values, were 4 to 9 times as high as published lattice parts.", "The strongest bonds set the cubic forces' share, which says little of a loosely held atom.", "The carriers' medians are weighted by the heat that each mode carries, and that of the free path needn't be the product of the other two. These medians follow whichever modes still carry the heat, so more scattering can raise them.", "Branches are counted from the lowest at each wavevector.", "The phonons' mesh has 1,183 wavevectors, and a listed mode's share of the heat is that of all its equivalent wavevectors together. The modes nearest Γ also stand for the longer waves that the mesh misses, so their shares, and those of the lowest frequencies, depend on the mesh.", "Tunnelling between branches is in the conductivity, and is left out of the shares of the heat and of the medians.", "The heat capacity and the diffusivity too are the vibrations' alone.", "The supercells' electrons are smeared by 0.2 eV, which weakens any anomaly that comes from the Fermi surface.", "Wavevectors q are in the reciprocal axes of the conventional cell.", "The values leave out spin–orbit coupling.", "The remaining notes are on the crystal's structure and ground state.", "r²SCAN can make the volume of a compound of divalent Eu 5% too small.", "r²SCAN puts europium's filled 4f states too high, so the real gap may be much wider than r²SCAN's.", "r²SCAN can choose the wrong magnetic order, or give one to a crystal that really has none."], "caution": "Some of these results are doubtful; see the notes after them.", "values": {"conductivity_W_per_m_K": 2.5, "conductivity_by_axis_W_per_m_K": {"a": 2.7, "b": 2.7, "c": 2.1}, "isotopically_pure_conductivity_W_per_m_K": 2.5, "conductivity_in_100_nm_grains_W_per_m_K": 1.9, "conductivity_by_axis_within_one_100_nm_grain_W_per_m_K": {"a": 2.1, "b": 2.1, "c": 1.4}, "frequency_below_which_heat_is_carried_in_100_nm_grains_cm-1": {"50%": 50, "90%": 100}, "percent_of_heat_by_the_lowest_three_branches_in_100_nm_grains": 56, "lattice_thermal_diffusivity_mm2_per_s": 1.3, "isochoric_heat_capacity_MJ_per_m3_K": 1.87, "heat_carriers": {"median_free_path_nm": 13, "median_speed_km_per_s": 1.6, "median_lifetime_ps": 7.5, "percent_of_heat_capacity_that_carries_half_the_heat": 2.1}, "frequency_below_which_heat_is_carried_cm-1": {"50%": 44, "90%": 87}, "percent_of_heat_by_frequency_cm-1": {"0 to 20": 15, "20 to 40": 30, "40 to 60": 27, "60 to 80": 16, "80 to 100": 4, "100 to 120": 1, "120 to 140": 0, "140 to 160": 1, "over 160": 5}, "percent_of_heat_by_branch": {"1": 18, "2": 18, "3": 29, "4": 6, "5": 9, "6": 5, "7 to 24": 15}, "modes_that_carry_the_most_heat": [{"branch": 3, "at": "q = (1/13, 0, 0)", "equivalent_wavevectors": 4, "frequency_cm-1": 23, "speed_km_per_s": 3.8, "lifetime_ps": 54, "percent_of_heat": 5.2}, {"branch": 3, "at": "q = (0, 0, 1/7)", "equivalent_wavevectors": 2, "frequency_cm-1": 16, "speed_km_per_s": 3.0, "lifetime_ps": 210, "percent_of_heat": 5.2}, {"branch": 3, "at": "q = (1/13, 0, 1/7)", "equivalent_wavevectors": 8, "frequency_cm-1": 28, "speed_km_per_s": 3.6, "lifetime_ps": 22, "percent_of_heat": 3.0}, {"branch": 1, "at": "q = (1/13, 0, 1/7)", "equivalent_wavevectors": 8, "frequency_cm-1": 14, "speed_km_per_s": 1.6, "lifetime_ps": 100, "percent_of_heat": 2.8}, {"branch": 3, "at": "q = (1/13, 1/13, 0)", "equivalent_wavevectors": 4, "frequency_cm-1": 29, "speed_km_per_s": 3.4, "lifetime_ps": 26, "percent_of_heat": 1.7}, {"branch": 3, "at": "q = (1/13, 1/13, 1/7)", "equivalent_wavevectors": 8, "frequency_cm-1": 34, "speed_km_per_s": 3.3, "lifetime_ps": 13, "percent_of_heat": 1.4}, {"branch": 2, "at": "q = (1/13, 1/13, 0)", "equivalent_wavevectors": 4, "frequency_cm-1": 20, "speed_km_per_s": 2.2, "lifetime_ps": 42, "percent_of_heat": 1.2}, {"branch": 2, "at": "q = (1/13, 1/13, 1/7)", "equivalent_wavevectors": 8, "frequency_cm-1": 22, "speed_km_per_s": 2.1, "lifetime_ps": 25, "percent_of_heat": 1.1}], "heat_capacity_weighted_anharmonic_linewidth_percent_of_frequency": 2.9, "cubic_forces_at_classical_thermal_displacements_percent_of_harmonic": 24, "four_phonon_percent_of_heat_carrying_phonons_scattering": 11, "tunnelling_percent_of_conductivity": 4}, "structure": {"origin_choice": 2, "cell": {"a": 4.271, "c": 9.325}, "sites": [["Eu", "2c", 0.25, 0.25, 0.3564], ["Zn", "2a", 0.75, 0.25, 0], ["Sb", "2c", 0.25, 0.25, 0.8188], ["F", "2b", 0.75, 0.25, 0.5]], "relaxed_in": "r²SCAN", "starting_structure": "a calculated one from the Open Quantum Materials Database"}, "ground_state": {"method": "r²SCAN", "program": "dft", "energy_above_hull_meV_per_atom": 0, "magnetic_order": "antiferromagnetic", "kind_of_order_is_decided_in_this_method": false}, "notes_on_the_results": {"notes": ["The forces are those of the antiferromagnetic state that was calculated, at 0 K. Its spins then have less symmetry than the crystal, so the fit averages the force constants over their domains, and misses the harmonic forces by 1.2%. Heat that the spins carry is left out, and so is their scattering of phonons. That scattering would lower the lattice's part, above all where the spins are disordered.", "The conductivity would be 13% higher without four-phonon scattering, and 1% lower in the relaxation-time approximation.", "Our own correction for the longest sound waves, which phono3py's mesh samples poorly, gives 10% of the conductivity.", "The grains' walls are taken to scatter every phonon. The conductivity in grains includes 0.11 W/(m K) of tunnelling, which was calculated again with the walls' scattering added to the modes' widths. The values by axis within one grain include tunnelling.", "Tunnelling isn't calculated again for the mean values without four-phonon scattering and with one isotope of each element, but is held at 0.11 W/(m K).", "By the fitted force constants, the lowest optical mode at Γ is 55 cm⁻¹, moving the atoms mostly perpendicular to c, with 50% of its kinetic energy on Sb, 27% on Eu and 24% on Zn; and the lowest mode of the waves that double the cell, at Z, is 26 cm⁻¹, moving the atoms mostly perpendicular to c, with 65% of its kinetic energy on Eu and 22% on Sb. Under 40 cm⁻¹ the fit can be off by tens of cm⁻¹, and can hide a weak instability. A mode can be low because its atoms are heavy, so these shares needn't show which atom is held most loosely.", "A separate calculation of its harmonic spectrum, by frozen waves, found no imaginary mode at its own wavevectors.", "The remaining notes are on the crystal's structure and ground state.", "Going by its formulas, the lowest mixture of competing phases holds more trivalent Eu than the crystal does. r²SCAN binds that ion too weakly, and so puts the crystal too low against that mixture.", "The magnetic order is undecided, since the lowest states are too close to rank with confidence."]}, "run_times": {"this_property": ["Drawing of randomly displaced supercells: 1 s on 4 vCPUs (AMD EPYC).", "r²SCAN single point, 52 runs (spin-polarised): from 62 s (48 atoms, 18 k-points) to 8.9 min (80 atoms, 48 k-points) on 16 vCPUs (AMD EPYC), summing to 2.0 h.", "phono3py and FourPhonon, phonon Boltzmann transport with three-phonon scattering and randomly sampled four-phonon processes, after a fit of force constants to given forces (8 atoms, 1,183 three-phonon q-points): 3.1 min on 16 vCPUs (AMD EPYC).", "Together these used 33 vCPU-hours."]}}